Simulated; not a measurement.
{"material": "amorphous SiO₂/largely crystalline HfO₂ with an oxide layer of 50% Hg and 50% Sn", "family": "dipole layers between amorphous silica and largely crystalline hafnia", "design": {"dopant": "Hg", "codopant": "Sn", "share": 50}, "added_cations_1e14_per_cm2": {"Hg": 3.63, "Sn": 3.63}, "method": "Learned potentials made this structure. NEP89 quenched the two films, and PET-MAD relaxed them, and then, with every mass set to 25 u, melted the middle of the stack at 5000 K, held it at 3200 K for 4.5 ps, cooled it to 1400 K in 9 ps and then to 100 K, and relaxed it. r²SCAN at 500 eV (PAW, Γ point, dipole correction) then relaxed it for up to 12 steps, towards 0.12 eV/Å. Atoms tagged 0 stayed where the potentials put them, and those tagged 2 moved as one body. The undoped stacks' and crystalline oxides' values were calculated beforehand in the DFT code, with the same PAW files. A threshold shift is the vacuum step of a blank, which is the same stack with a layer of HfO₂, less this stack's.", "check_against_measurements": "This method missed its check: for six elements, differences between mean shifts were 0.32 V off, where 0.25 was allowed and predicting no change gives 0.44. That supports a large change's direction, and not its size. The other quantities are unchecked. No measured shift was compared for Hg. No measured shift was compared for Sn.", "limits": "There is no silicon channel, gate metal or fixed charge, and the layer was put at the interface by hand. The potentials have no explicit long-range electrostatics. PET-MAD's energies favour large dipoles more than r²SCAN's do, so it probably exaggerates differences between layers. The slab's free faces can set its gap. The melt's height is fixed by an assumed volume for each oxide, which the added thickness mostly repeats.", "note": "This is one small glass. Its step scatters from glass to glass by 0.6 to 1.2 V, depending on the layer, so only the mean of many is a prediction. A state's shares are as the DFT code divides it among the atoms, and another division would give other shares.", "zero_of_the_shifts": "The blank only adds HfO₂ to HfO₂, which should shift nothing, yet its vacuum step lies 0.26 ± 0.05 V from that of the stack with no layer, for an unknown cause. So the zero of these shifts is unsure by about that much, and those from the blank were mostly more negative than the measured ones.", "threshold_shift_of_all_cells_V": {"mean": -0.387, "standard_error": 0.074, "cells": 104, "mean_from_the_stack_with_no_layer": -0.126}, "r2SCAN": {"vacuum_step_hafnia_less_silica_eV": -0.553, "slab_gap_eV": 2.541, "highest_filled_state_shares": {"O": 0.95, "Si": 0.0, "Hf": 0.05, "Hg": 0.01, "Sn": 0.0}, "lowest_empty_state_shares": {"O": 0.55, "Si": 0.03, "Hf": 0.06, "Hg": 0.24, "Sn": 0.12}, "threshold_shift_V": -0.412, "largest_force_left_eV_per_angstrom": 0.062, "dopants": {"Hg": {"effective_coordination_number": 2.63, "oxygen_bond_angstrom": 2.128, "share_of_its_oxygens_on_Si": 0.27, "share_of_its_oxygens_on_Hf": 0.91}, "Sn": {"effective_coordination_number": 4.92, "oxygen_bond_angstrom": 2.033, "share_of_its_oxygens_on_Si": 0.44, "share_of_its_oxygens_on_Hf": 0.56}}, "Si_O_Si_bridges": 40, "oxygens_on_one_Si": 16, "O_O_bonds": 0}, "HSE06_on_that_structure": {"vacuum_step_hafnia_less_silica_eV": -0.613, "slab_gap_eV": 3.638}, "structure_from_the_learned_potentials": {"cell_angstrom": [10.5, 10.5, 29.0], "elements": "O Si Si Si O O O Si O O O O O O O Si O O Si Si O O Si O O Si O O Si O Si O Si O Si O O O Si O O O O O Si Si O O O Si O O O O Si O O Si O O O O O Si O Si O Si Si Si O O O O Hf O O O Hf Hf O Hf O Hf Hf O O Hf O O O O Hf O O O O Hf Hf O O O Hf O O Hf O O O O Hf O Hf Hf O O Hf Hf Hf O O O O O O O O O Hf O O Hf Hf Hf Hf O O O O Hf O O O O Hg Hg O O O Hg Sn O O O Hg O Sn O O Sn O O Sn O", "tags": "00010101100101010011101101110001011110000001000010010101011110101100010112121211111222221212111212222222112122211212121121221211112122121122211111111111111111111111", "positions_angstrom": [[7.743, 0.365, 5.564], [9.655, 6.299, 8.182], [7.18, 1.645, 6.439], [10.07, 6.339, 11.154], [1.966, 5.513, 5.766], [2.779, 4.035, 9.682], [10.245, 7.582, 7.397], [2.835, 9.075, 10.211], [1.234, 2.48, 10.99], [6.762, 8.245, 5.369], [7.498, 1.3, 8.017], [10.199, 0.126, 10.686], [8.402, 5.485, 7.532], [6.82, 5.81, 11.305], [0.429, 5.288, 8.104], [0.364, 9.525, 11.714], [3.124, 0.401, 6.79], [3.268, 7.054, 7.528], [4.665, 0.855, 13.465], [7.597, 5.631, 12.731], [9.514, 5.042, 15.477], [9.973, 4.476, 5.812], [5.48, 6.654, 11.125], [2.844, 7.518, 10.725], [5.882, 6.712, 7.356], [2.664, 4.545, 15.991], [9.121, 5.442, 12.154], [6.959, 10.128, 10.168], [1.796, 0.036, 7.66], [5.55, 1.588, 6.239], [4.544, 6.226, 8.114], [4.872, 6.37, 9.68], [3.195, 3.532, 8.206], [9.322, 6.555, 9.731], [1.856, 3.998, 10.988], [8.012, 9.292, 14.873], [2.756, 4.431, 12.307], [1.057, 1.199, 8.554], [6.973, 10.341, 8.566], [4.412, 6.795, 5.23], [4.245, 4.676, 7.732], [9.366, 8.758, 5.378], [4.045, 2.17, 8.315], [7.771, 6.91, 13.692], [7.913, 9.271, 5.958], [8.308, 4.665, 6.134], [7.144, 5.593, 5.331], [2.264, 9.379, 8.705], [9.297, 0.874, 16.219], [2.872, 6.86, 5.95], [5.365, 10.351, 8.208], [6.707, 4.461, 13.445], [7.734, 9.245, 7.607], [4.261, 9.809, 10.4], [6.051, 6.814, 5.745], [9.426, 2.458, 9.939], [7.751, 3.126, 6.108], [5.692, 9.702, 11.123], [3.184, 0.334, 13.538], [5.38, 0.785, 14.968], [1.907, 9.761, 11.314], [1.903, 3.441, 7.194], [0.865, 5.332, 10.957], [0.908, 4.65, 6.671], [5.715, 0.023, 12.504], [7.385, 7.804, 14.987], [0.64, 10.018, 6.689], [0.274, 8.526, 6.198], [4.538, 0.976, 7.357], [0.262, 1.526, 9.967], [1.712, 7.989, 5.56], [10.471, 7.909, 11.526], [1.118, 4.064, 20.087], [2.191, 5.897, 21.949], [10.024, 2.697, 19.627], [10.164, 2.402, 21.742], [4.76, 9.542, 18.633], [2.192, 9.397, 21.952], [9.072, 9.488, 16.644], [5.36, 5.975, 19.268], [4.015, 4.4, 15.102], [9.986, 2.9, 15.745], [1.407, 0.976, 15.604], [3.657, 9.396, 23.349], [6.322, 0.653, 22.247], [7.437, 2.404, 21.95], [4.909, 5.902, 21.765], [6.322, 7.651, 22.248], [8.331, 3.4, 16.82], [4.952, 0.65, 23.722], [0.168, 6.105, 17.61], [7.767, 4.153, 23.766], [8.666, 5.395, 17.325], [8.7, 9.01, 18.821], [1.205, 7.841, 19.976], [7.434, 9.403, 21.952], [5.757, 2.071, 17.587], [3.657, 2.396, 23.349], [8.914, 2.401, 23.33], [10.206, 7.652, 23.697], [7.766, 0.654, 23.765], [10.162, 5.9, 21.742], [3.656, 5.896, 23.347], [4.909, 9.402, 21.766], [6.292, 0.637, 20.2], [1.461, 0.931, 17.525], [2.509, 7.646, 23.766], [0.897, 6.278, 13.515], [2.509, 4.146, 23.765], [4.952, 7.648, 23.723], [1.077, 0.646, 22.23], [5.885, 8.152, 11.469], [7.121, 3.116, 18.562], [1.077, 4.146, 22.228], [0.763, 0.716, 19.976], [2.509, 0.646, 23.77], [4.03, 7.64, 15.904], [8.914, 5.9, 23.33], [0.423, 6.496, 15.405], [5.986, 4.08, 20.034], [10.207, 4.148, 23.698], [0.264, 8.503, 15.539], [10.204, 0.651, 23.698], [4.952, 4.15, 23.724], [6.276, 7.595, 20.047], [4.91, 2.403, 21.766], [6.855, 9.958, 17.317], [4.732, 6.952, 17.551], [6.694, 9.472, 19.312], [8.24, 7.298, 16.338], [2.192, 2.395, 21.952], [5.012, 0.335, 17.007], [1.076, 7.647, 22.228], [8.913, 9.401, 23.33], [1.7, 5.421, 18.816], [7.436, 5.902, 21.951], [8.426, 1.718, 19.173], [1.315, 3.896, 15.402], [7.767, 7.651, 23.764], [6.322, 4.152, 22.248], [10.162, 9.401, 21.742], [3.334, 1.202, 18.108], [8.969, 4.32, 19.118], [0.376, 2.563, 17.745], [7.49, 1.171, 14.676], [3.158, 8.614, 19.458], [0.27, 9.953, 13.248], [5.781, 7.788, 15.067], [3.375, 9.518, 16.22], [4.178, 1.99, 19.831], [10.429, 9.385, 19.669], [0.476, 9.715, 17.766], [2.909, 8.062, 13.992], [6.754, 5.219, 17.919], [9.103, 2.584, 11.948], [2.758, 4.251, 17.579], [1.804, 9.784, 14.548], [2.409, 6.225, 15.977], [4.54, 6.137, 12.424], [4.688, 4.215, 13.265], [9.075, 2.462, 13.964], [4.811, 2.344, 12.846], [2.507, 6.713, 12.521], [3.355, 6.148, 19.526]]}, "structure_after_r2SCAN": {"cell_angstrom": [10.5, 10.5, 29.0], "elements": "O Si Si Si O O O Si O O O O O O O Si O O Si Si O O Si O O Si O O Si O Si O Si O Si O O O Si O O O O O Si Si O O O Si O O O O Si O O Si O O O O O Si O Si O Si Si Si O O O O Hf O O O Hf Hf O Hf O Hf Hf O O Hf O O O O Hf O O O O Hf Hf O O O Hf O O Hf O O O O Hf O Hf Hf O O Hf Hf Hf O O O O O O O O O Hf O O Hf Hf Hf Hf O O O O Hf O O O O Hg Hg O O O Hg Sn O O O Hg O Sn O O Sn O O Sn O", "tags": "00010101100101010011101101110001011110000001000010010101011110101100010112121211111222221212111212222222112122211212121121221211112122121122211111111111111111111111", "positions_angstrom": [[7.743, 0.365, 5.564], [9.655, 6.299, 8.182], [7.18, 1.645, 6.439], [10.045, 6.353, 11.155], [1.966, 5.513, 5.766], [2.765, 4.03, 9.675], [10.245, 7.582, 7.397], [2.807, 9.048, 10.198], [1.182, 2.502, 10.969], [6.762, 8.245, 5.369], [7.498, 1.3, 8.017], [10.162, 0.144, 10.607], [8.402, 5.485, 7.532], [6.782, 5.75, 11.264], [0.429, 5.288, 8.104], [0.311, 9.552, 11.648], [3.124, 0.401, 6.79], [3.268, 7.054, 7.528], [4.599, 0.937, 13.322], [7.571, 5.622, 12.696], [9.441, 5.144, 15.326], [9.973, 4.476, 5.812], [5.481, 6.655, 11.114], [2.762, 7.483, 10.643], [5.882, 6.712, 7.356], [2.584, 4.632, 15.882], [9.088, 5.422, 12.116], [6.959, 10.115, 10.157], [1.796, 0.036, 7.66], [5.55, 1.588, 6.239], [4.544, 6.226, 8.114], [4.854, 6.41, 9.672], [3.195, 3.532, 8.206], [9.301, 6.552, 9.72], [1.818, 4.013, 10.967], [7.931, 9.387, 14.695], [2.716, 4.463, 12.279], [1.057, 1.199, 8.554], [6.973, 10.341, 8.566], [4.412, 6.795, 5.23], [4.245, 4.676, 7.732], [9.366, 8.758, 5.378], [4.045, 2.17, 8.315], [7.74, 6.961, 13.569], [7.913, 9.271, 5.958], [8.308, 4.665, 6.134], [7.144, 5.593, 5.331], [2.264, 9.379, 8.705], [9.186, 0.992, 16.025], [2.872, 6.86, 5.95], [5.365, 10.351, 8.208], [6.662, 4.497, 13.455], [7.734, 9.245, 7.607], [4.252, 9.734, 10.382], [6.051, 6.814, 5.745], [9.408, 2.483, 9.828], [7.751, 3.126, 6.108], [5.686, 9.679, 11.1], [3.113, 0.435, 13.406], [5.29, 0.923, 14.829], [1.869, 9.746, 11.28], [1.903, 3.441, 7.194], [0.832, 5.343, 10.907], [0.908, 4.65, 6.671], [5.668, 0.064, 12.432], [7.323, 7.897, 14.826], [0.64, 10.018, 6.689], [0.274, 8.526, 6.198], [4.538, 0.976, 7.357], [0.235, 1.548, 9.931], [1.712, 7.989, 5.56], [10.398, 7.949, 11.468], [1.024, 4.188, 19.907], [2.089, 6.023, 21.756], [9.935, 2.82, 19.447], [10.062, 2.528, 21.549], [4.683, 9.643, 18.446], [2.09, 9.524, 21.759], [8.968, 9.605, 16.475], [5.27, 6.086, 19.106], [3.962, 4.422, 15.039], [9.912, 3.009, 15.591], [1.33, 1.059, 15.476], [3.556, 9.522, 23.156], [6.22, 0.779, 22.054], [7.335, 2.53, 21.757], [4.808, 6.028, 21.572], [6.22, 7.777, 22.054], [8.239, 3.508, 16.656], [4.851, 0.776, 23.529], [0.098, 6.224, 17.438], [7.666, 4.279, 23.573], [8.567, 5.495, 17.174], [8.606, 9.119, 18.658], [1.1, 7.951, 19.784], [7.333, 9.529, 21.759], [5.673, 2.192, 17.393], [3.556, 2.522, 23.156], [8.812, 2.527, 23.137], [10.105, 7.778, 23.504], [7.664, 0.78, 23.572], [10.061, 6.026, 21.549], [3.554, 6.022, 23.154], [4.807, 9.528, 21.573], [6.192, 0.779, 20.001], [1.378, 1.046, 17.392], [2.408, 7.772, 23.572], [0.802, 6.346, 13.369], [2.408, 4.272, 23.572], [4.851, 7.774, 23.529], [0.976, 0.772, 22.037], [5.924, 8.14, 11.468], [7.028, 3.211, 18.391], [0.976, 4.272, 22.034], [0.682, 0.833, 19.779], [2.407, 0.772, 23.577], [3.969, 7.722, 15.736], [8.812, 6.026, 23.136], [0.344, 6.598, 15.275], [5.88, 4.189, 19.852], [10.106, 4.274, 23.505], [0.213, 8.592, 15.397], [10.103, 0.777, 23.505], [4.851, 4.276, 23.53], [6.188, 7.709, 19.862], [4.808, 2.529, 21.573], [6.775, 10.076, 17.147], [4.643, 7.044, 17.38], [6.608, 9.594, 19.149], [8.172, 7.413, 16.187], [2.09, 2.521, 21.758], [4.93, 0.452, 16.849], [0.975, 7.773, 22.034], [8.811, 9.527, 23.137], [1.596, 5.601, 18.704], [7.334, 6.028, 21.757], [8.346, 1.827, 18.994], [1.254, 3.969, 15.273], [7.666, 7.777, 23.571], [6.22, 4.278, 22.055], [10.061, 9.527, 21.549], [3.258, 1.315, 17.927], [8.87, 4.434, 18.96], [0.283, 2.668, 17.567], [7.368, 1.358, 14.618], [3.079, 8.725, 19.288], [0.206, 10.042, 13.158], [5.721, 7.851, 14.894], [3.314, 9.601, 16.045], [4.08, 2.104, 19.653], [10.334, 9.501, 19.487], [0.358, 9.837, 17.588], [2.848, 8.137, 13.83], [6.664, 5.332, 17.745], [9.036, 2.62, 11.823], [2.659, 4.407, 17.478], [1.75, 9.871, 14.435], [2.353, 6.304, 15.766], [4.509, 6.163, 12.388], [4.661, 4.248, 13.222], [8.976, 2.58, 13.818], [4.765, 2.412, 12.66], [2.461, 6.721, 12.441], [3.271, 6.324, 19.366]]}, "run_times": ["melt and quench of 2 cells with the learned potential PET-MAD, 64 runs (164 atoms): 2,399 to 5,592 s each on 4 vCPUs (AMD EPYC, Intel Xeon).", "r²SCAN relaxation, 123 runs (164 atoms): 128 to 1,615 s each on 16 vCPUs (AMD EPYC, Intel Xeon).", "HSE06 single point, 4 runs (164 atoms): 412 to 1,012 s each on 16 vCPUs (AMD EPYC, Intel Xeon)."]}